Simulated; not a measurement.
{"formula": "Pd21Ge8", "space_group": "I4_1/a", "property": "phonon spectrum", "method": {"name": "harmonic phonons by finite displacements in r²SCAN", "program": "The DFT code for the forces and phonopy 4.13 for the interpolation, with our own scripts for the force constants and sums", "known_error": "In our tests on crystals that r²SCAN makes metals without moments, the entropy at 298 K was typically 2% from the measured one and at worst 13% too low (13 crystals), the highest optical frequency at Γ, without any longitudinal shift, typically 4% and at worst 14% (14), and the zone's boundary wasn't tested."}, "notes": ["The force constants are from frozen waves at 4 distinct wavevectors, on a superlattice that is at least 20 Å across. The softest waves were calculated again with more k-points.", "The electrons are smeared by 0.15 eV, which weakens any anomaly that comes from the Fermi surface.", "The sums over the modes are given whether or not the crystal survives to each temperature, and leave out anharmonicity, thermal expansion and the electrons' part.", "The k-points can move a metal's low modes far: in our tests a denser mesh raised one by half in one metal, and made a large imaginary one real in another.", "An instability that the Fermi surface causes between the calculated wavevectors could be missed, as could a weak one to a uniform strain.", "The Debye temperature is that of a Debye spectrum with the same mean frequency, and can lie far from the usual one, which rests on the sound waves.", "The dispersion's lines are in the reciprocal axes of the conventional cell, and run from Γ up to the wave that doubles the primitive cell. A point with * is interpolated, which is least sure for the lowest branches, and can make a real mode imaginary. Only the lowest and the highest modes are listed, and … stands for the rest.", "Wavevectors q are in the reciprocal axes of the conventional cell. After ≡ comes the shortest equivalent one."], "structure": {"origin_choice": 2, "cell": {"a": 13.143, "c": 10.067}, "sites": [["Pd", "4a", 0, 0.25, 0.125], ["Pd", "16f", 0.0143, 0.03, 0.1359], ["Pd", "16f", 0.0533, 0.3394, 0.7281], ["Pd", "16f", 0.0821, 0.3575, 0.3462], ["Pd", "16f", 0.0911, 0.0032, 0.4274], ["Pd", "16f", 0.2023, 0.4724, 0.1384], ["Ge", "16f", 0.0958, 0.3737, 0.9713], ["Ge", "16f", 0.0968, 0.0468, 0.677]], "relaxed_in": "r²SCAN", "starting_structure": "a calculated one from the Materials Project"}, "values": {"has_imaginary_modes": false, "highest_frequency_cm-1": 245, "optical_frequencies_at_gamma_cm-1": [36, 39, 50, 52, 52, 52, 55, 55, 56, 56, 57, 59, 60, 60, 64, 64, 64, 66, 69, 69, 71, 71, 72, 72, 74, 77, 77, 78, 78, 78, 78, 82, 86, 86, 89, 89, 89, 90, 90, 92, 93, 93, 93, 94, 94, 95, 98, 98, 102, 102, 102, 104, 104, 104, 106, 108, 110, 110, 110, 111, 111, 114, 114, 115, 120, 120, 122, 122, 123, 123, 125, 125, 126, 126, 127, 127, 127, 128, 130, 132, 132, 135, 136, 137, 137, 139, 139, 141, 143, 143, 143, 149, 150, 151, 151, 152, 152, 154, 155, 155, 157, 157, 159, 159, 160, 163, 163, 164, 164, 165, 167, 167, 168, 171, 173, 173, 173, 174, 174, 176, 177, 181, 183, 183, 185, 187, 187, 187, 191, 192, 192, 192, 192, 194, 196, 197, 199, 199, 199, 200, 202, 202, 204, 204, 205, 205, 207, 208, 208, 209, 213, 214, 214, 215, 215, 217, 219, 222, 223, 225, 225, 228, 230, 232, 237, 237, 238, 239, 239, 242, 244], "frequencies_at_zone_boundary_cm-1": {"q = (0, 0, 1) ≡ (1, 0, 0)": [20, 20, 28, 28, 36, 36, 46, 46, 49, 49, 49, 49, 56, 56, 62, 62, 68, 68, 72, 72, 72, 72, 74, 74, 75, 75, 76, 76, 80, 80, 80, 80, 82, 82, 82, 82, 86, 86, 88, 88, 89, 89, 90, 90, 94, 94, 97, 97, 98, 98, 100, 100, 102, 102, 103, 103, 106, 106, 109, 109, 112, 112, 114, 114, 115, 115, 115, 115, 116, 116, 120, 120, 122, 122, 122, 122, 127, 127, 127, 127, 130, 130, 131, 131, 133, 133, 135, 135, 136, 136, 141, 141, 145, 145, 146, 146, 148, 148, 148, 148, 156, 156, 157, 157, 158, 158, 164, 164, 164, 164, 165, 165, 168, 168, 173, 173, 175, 175, 176, 176, 177, 177, 178, 178, 182, 182, 183, 183, 184, 184, 189, 189, 194, 194, 195, 195, 197, 197, 199, 199, 200, 200, 200, 200, 203, 203, 204, 204, 205, 205, 206, 206, 213, 213, 215, 215, 217, 217, 218, 218, 222, 222, 223, 223, 224, 224, 232, 232, 236, 236, 242, 242, 245, 245], "q = (1/2, 0, 1/2)": [28, 30, 33, 36, 36, 38, 44, 46, 49, 54, 55, 56, 57, 58, 63, 64, 66, 67, 67, 68, 70, 71, 71, 72, 74, 74, 74, 75, 79, 79, 80, 81, 83, 83, 85, 86, 86, 87, 89, 90, 91, 91, 92, 93, 93, 95, 95, 97, 98, 99, 99, 100, 100, 101, 103, 103, 103, 106, 107, 108, 109, 110, 110, 112, 113, 114, 114, 115, 115, 116, 116, 120, 120, 122, 122, 124, 125, 127, 127, 127, 130, 130, 131, 133, 135, 136, 137, 137, 137, 138, 140, 140, 143, 144, 146, 147, 148, 150, 151, 151, 153, 153, 154, 156, 156, 159, 159, 162, 162, 164, 164, 165, 167, 169, 170, 171, 173, 173, 174, 175, 176, 177, 178, 181, 182, 184, 184, 187, 188, 190, 191, 192, 192, 192, 194, 196, 197, 197, 198, 198, 199, 200, 201, 202, 202, 203, 204, 205, 205, 206, 207, 208, 209, 210, 211, 215, 215, 217, 217, 219, 221, 222, 225, 225, 226, 228, 232, 234, 236, 239, 240, 241, 243, 243], "q = (1/2, 1/2, 0)": [31, 31, 37, 37, 39, 39, 43, 43, 49, 49, 55, 55, 60, 60, 62, 62, 64, 64, 66, 66, 68, 68, 73, 73, 74, 74, 75, 75, 77, 77, 80, 80, 81, 81, 84, 84, 84, 84, 86, 86, 86, 86, 90, 90, 94, 94, 96, 96, 98, 98, 98, 98, 100, 100, 102, 102, 104, 104, 106, 106, 108, 108, 110, 110, 110, 110, 116, 116, 119, 119, 121, 121, 124, 124, 125, 125, 129, 129, 130, 130, 131, 131, 133, 133, 135, 135, 137, 137, 140, 140, 141, 141, 144, 144, 146, 146, 151, 151, 152, 152, 154, 154, 157, 157, 159, 159, 160, 160, 162, 162, 166, 166, 167, 167, 169, 169, 172, 172, 175, 175, 176, 176, 177, 177, 181, 181, 183, 183, 187, 187, 188, 188, 192, 192, 193, 193, 196, 196, 198, 198, 200, 200, 201, 201, 203, 203, 204, 204, 206, 206, 209, 209, 212, 212, 214, 214, 216, 216, 219, 219, 220, 220, 222, 222, 229, 229, 233, 233, 238, 238, 242, 242, 242, 242]}, "dispersion_cm-1": {"(ζ, 0, 0)": {"ζ = 0": [0, 0, 0, 36, 39, 50, 52, 52, 52, 55, 55, 56, 56, 57, 59, 59, 60, 64, 64, 64, 66, "…", 237, 237, 238, 239, 239, 241, 244], "ζ = 1/2*": [15, 24, 31, 33, 41, 42, 46, 47, 50, 53, 54, 57, 58, 58, 60, "…", 238, 240, 241, 243, 244], "ζ = 1": [20, 20, 28, 28, 36, 36, 46, 46, 49, 49, 49, 49, 56, 56, 62, 62, 68, 68, 71, 71, 72, 72, 74, 74, 75, 75, 76, 76, 80, 80, "…", 224, 224, 232, 232, 236, 236, 242, 242, 245, 245]}, "(ζ, ζ, 0)": {"ζ = 0": [0, 0, 0, 36, 39, 50, 52, 52, 52, 55, 55, 56, 56, 57, 59, 59, 60, 64, 64, 64, 66, "…", 237, 237, 238, 239, 239, 241, 244], "ζ = 1/4*": [17, 20, 33, 37, 40, 43, 45, 47, 51, 52, 55, 56, 56, 57, 59, "…", 239, 240, 240, 242, 244], "ζ = 1/2": [31, 31, 37, 37, 39, 39, 43, 43, 49, 49, 55, 55, 60, 60, 62, 62, 65, 65, 67, 67, 68, 68, 73, 73, 74, 74, 75, 75, 77, 77, "…", 229, 229, 233, 233, 238, 238, 242, 242, 242, 242]}, "(0, 0, ζ)": {"ζ = 0": [0, 0, 0, 36, 39, 50, 52, 52, 52, 55, 55, 56, 56, 57, 59, 59, 60, 64, 64, 64, 66, "…", 237, 237, 238, 239, 239, 241, 244], "ζ = 1/2*": [26, 26, 36, 36, 39, 39, 44, 44, 51, 52, 52, 54, 55, 55, 62, 62, 63, 65, 66, 67, 67, "…", 234, 234, 239, 241, 241, 241, 245], "ζ = 1": [20, 20, 28, 28, 36, 36, 46, 46, 49, 49, 49, 49, 56, 56, 62, 62, 68, 68, 71, 71, 72, 72, 74, 74, 75, 75, 76, 76, 80, 80, "…", 224, 224, 232, 232, 236, 236, 242, 242, 245, 245]}}, "density_of_states": {"bin_width_cm-1": 20, "percent_of_modes": [0, 3, 5, 10, 12, 11, 11, 10, 10, 10, 10, 6, 2]}, "mean_frequency_cm-1": 139, "mean_frequency_by_element_cm-1": {"Pd": 129, "Ge": 164}, "debye_temperature_of_the_mean_frequency_K": 267, "widest_gap_cm-1": 0, "zero_point_energy_meV_per_atom": 25.8, "vibrational_free_energy_meV_per_atom": {"50 K": 25, "100 K": 20, "200 K": -3, "298 K": -37, "600 K": -186, "1000 K": -443}, "vibrational_entropy_J_per_K_mol_atoms": {"50 K": 5.0, "100 K": 14.4, "200 K": 28.7, "298 K": 38.0, "600 K": 55.1, "1000 K": 67.7}, "isochoric_heat_capacity_J_per_K_mol_atoms": {"50 K": 9.2, "100 K": 17.8, "200 K": 22.7, "298 K": 23.9, "600 K": 24.7, "1000 K": 24.8}, "isochoric_specific_heat_at_298_K_J_per_g_K": 0.246, "mean_on_site_force_constant_N_per_m": {"Pd": 124, "Ge": 128}, "rms_displacement_along_one_axis_at_298_K_Å": {"Pd": 0.098, "Ge": 0.093}, "rms_displacement_along_one_axis_at_0_K_Å": {"Pd": 0.04, "Ge": 0.042}, "rms_displacement_by_axis_at_298_K_Å": {"Pd": {"c": 0.097, "perpendicular to c": 0.098}, "Ge": {"c": 0.086, "perpendicular to c": 0.097}}}, "ground_state": {"method": "r²SCAN", "program": "dft", "energy_above_hull_meV_per_atom": 0, "magnetic_order": "none"}, "notes_on_the_results": {"notes": ["The zone's boundary is listed only where a wave doubles the cell. The softest mode there has 82% of its kinetic energy on Pd and 18% on Ge, and moves the atoms mostly perpendicular to c.", "The spectrum has no gap wider than 6 cm⁻¹."]}, "run_times": {"this_property": ["r²SCAN single point, 221 runs: from 86 s (58 atoms, 4×4×4 k-mesh) to 34 min (116 atoms, 64 k-points) on 16 vCPUs, summing to 27 h.", "phonopy, phonon spectrum and thermal properties from given force constants (58 atoms): 7 s on 4 vCPUs (Intel Xeon).", "phonopy, phonon density of states from given force constants (58 atoms): 3 s on 4 vCPUs (Intel Xeon).", "phonopy, phonon dispersion from given force constants (58 atoms): 2 s on 4 vCPUs (Intel Xeon).", "Together these used 435 vCPU-hours."]}}